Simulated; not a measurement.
{"material": "amorphous AlTaO₄ on InGaSb₂", "family": "amorphous insulators on silicon, germanium and other cubic channels", "design": {"channel": "InGaSb2", "host": "Ta", "guest": "Al", "share": 0.5, "nitrogen": 0}, "what": "one periodic stack of amorphous AlTaO₄ and InGaSb₂(001), with two interfaces", "formula": "Al29Ga24In24Ta29O128Sb40", "method": "A stack is periodic, with two abrupt interfaces on InGaSb₂(001), and has no native oxide, interlayer, hydrogen or fixed charge. Both of the channel's faces end in Ga and In. The insulator has just enough extra anions to take the electrons of the faces' cut bonds. The channel is an unstrained, ordered cell of eight atoms, and not a random alloy. The insulator was melted and quenched between the faces by the learned potential PET-MAD, with every mass set to 25 u, under restraints that keep the channel whole, its back bonds free of anions, the anions apart and the film unpolarised. Then r²SCAN relaxed it for up to about eight steps at one k-point, with the channel's inner planes held, and lined up the two sides by the potentials at their atoms. The insulator's edges are medians over 6 cells of the glass alone, which PET-MAD quenched and r²SCAN relaxed. They are from PBE0 with 1/ε∞ of exact exchange, in one snapshot of PET-MAD's zero-point and 300 K vibrations. The channel's edges are HSE06's at r²SCAN's lattice, with the valence edge raised as spin–orbit coupling raises r²SCAN's. The code is our DFT code, but for the channel's lattice and spin–orbit shift and the glass's ε∞, which are VASP's.", "check_against_measurements": {"summary": "This method failed its check, against internal photoemission from one group on 12 channels and photoemission from seven groups on silicon. Between channels, a change in the insulator's conduction edge over the channel's valence edge was 0.68 eV off (root mean square), where 0.5 was allowed and predicting no change gives 0.70. A change of insulator was 0.69 eV off for electrons, against 0.64, and 0.87 for holes, against 0.92. Without silica, both were about twice as far off as predicting no change. Against internal photoemission, the conduction edges of insulators other than silica lay 0.5 eV too low on silicon, on average, and 0.5 eV too high on germanium. Barriers for holes were 0.7 eV too high on average, and Al₂O₃'s and HfO₂'s on silicon 0.9 to 2.3 eV too high. Nine of the alloy channels weren't compared, SiGe among them. The channel's gap, which the barrier for electrons subtracts, is unchecked, as are the density, the permittivity and the bonds.", "properties": {}}, "caveats": ["The potential feels no long-range field, and it sets where the ions near the interface end up, and so the interface's dipole. Melting eight pairs again in r²SCAN moved their mean barriers by up to 0.7 eV, and the standard errors leave that out.", "A stack has a gap if r²SCAN gives it over 0.3 eV at its one k-point. The others are averaged in, and the mean is unsound if they are the majority.", "By our own rule, a cell is partly crystallised if its cations' strongest Bragg peak is over half a perfect crystal's. Glassy ones have 0.15 to 0.4 of it, and some lie between.", "The hybrid's gaps of these glasses can miss those of real films by about 2 eV either way. Silica's is 9.9 eV against a measured 8.9 (Afanas'ev and Stesmans, 2000)."], "caution": "Some of these results are doubtful; see the notes after them.", "this_stack": {"electron_barrier_ev": 2.208, "hole_barrier_ev": 4.032, "r2scan_gap_at_one_k_point_ev": 1.042}, "mean_of_all_stacks": {"electron_barrier_ev": 2.535, "hole_barrier_ev": 3.706, "percent_with_a_gap": 100.0}, "partly_crystallised": false, "strongest_bragg_peak_of_the_cations": 0.184, "mean_atom_of_the_channel_faces": {"bonds_to_insulator_anions": 2.312, "bonds_to_insulator_cations": 0.25, "bonds_along_the_face": 0.0, "share_with_under_four_bonds": 0.0}, "largest_force_left_ev_angstrom": 0.697, "quench_ps": 13.8, "structure_from_learned_potential": {"lattice_angstrom": [[12.697, 0.0, 0.0], [0.0, 12.697, 0.0], [0.0, 0.0, 33.511]], "sites_fractional": [["Ga", 0.9411, 0.9735, 0.4701], ["In", 0.2965, 0.2847, 0.4666], ["Ga", 0.0233, 0.5176, 0.4853], ["In", 0.2379, 0.7258, 0.4726], ["Ga", 0.5082, 0.0374, 0.4726], ["In", 0.7146, 0.2309, 0.4632], ["Ga", 0.4906, 0.5205, 0.4685], ["In", 0.7602, 0.7535, 0.4732], ["Sb", 0.1127, 0.3756, 0.4333], ["Sb", 0.3831, 0.1262, 0.4196], ["Sb", 0.1028, 0.8694, 0.4304], ["Sb", 0.3748, 0.6291, 0.4177], ["Sb", 0.6068, 0.3839, 0.4213], ["Sb", 0.8662, 0.1178, 0.4215], ["Sb", 0.6082, 0.8765, 0.4318], ["Sb", 0.8942, 0.6198, 0.4297], ["Ga", 0.9971, 0.2475, 0.3812], ["In", 0.2383, 0.9898, 0.3804], ["Ga", 0.0027, 0.7467, 0.3797], ["In", 0.2397, 0.4905, 0.3786], ["Ga", 0.5027, 0.253, 0.3759], ["In", 0.7373, 0.9874, 0.3776], ["Ga", 0.5021, 0.7563, 0.3785], ["In", 0.7546, 0.5017, 0.3803], ["Sb", 0.1164, 0.125, 0.3315], ["Sb", 0.3836, 0.375, 0.3315], ["Sb", 0.1164, 0.625, 0.3315], ["Sb", 0.3836, 0.875, 0.3315], ["Sb", 0.6164, 0.125, 0.3315], ["Sb", 0.8836, 0.375, 0.3315], ["Sb", 0.6164, 0.625, 0.3315], ["Sb", 0.8836, 0.875, 0.3315], ["Ga", 0.0, 0.0, 0.2842], ["In", 0.25, 0.25, 0.2842], ["Ga", 0.0, 0.5, 0.2842], ["In", 0.25, 0.75, 0.2842], ["Ga", 0.5, 0.0, 0.2842], ["In", 0.75, 0.25, 0.2842], ["Ga", 0.5, 0.5, 0.2842], ["In", 0.75, 0.75, 0.2842], ["Sb", 0.1164, 0.375, 0.2368], ["Sb", 0.3836, 0.125, 0.2368], ["Sb", 0.1164, 0.875, 0.2368], ["Sb", 0.3836, 0.625, 0.2368], ["Sb", 0.6164, 0.375, 0.2368], ["Sb", 0.8836, 0.125, 0.2368], ["Sb", 0.6164, 0.875, 0.2368], ["Sb", 0.8836, 0.625, 0.2368], ["Ga", 0.0, 0.25, 0.1895], ["In", 0.25, 0.0, 0.1895], ["Ga", 0.0, 0.75, 0.1895], ["In", 0.25, 0.5, 0.1895], ["Ga", 0.5, 0.25, 0.1895], ["In", 0.75, 0.0, 0.1895], ["Ga", 0.5, 0.75, 0.1895], ["In", 0.75, 0.5, 0.1895], ["Sb", 0.1164, 0.125, 0.1421], ["Sb", 0.3836, 0.375, 0.1421], ["Sb", 0.1164, 0.625, 0.1421], ["Sb", 0.3836, 0.875, 0.1421], ["Sb", 0.6164, 0.125, 0.1421], ["Sb", 0.8836, 0.375, 0.1421], ["Sb", 0.6164, 0.625, 0.1421], ["Sb", 0.8836, 0.875, 0.1421], ["Ga", 0.9998, 0.0002, 0.0926], ["In", 0.2434, 0.2573, 0.0964], ["Ga", 0.9966, 0.5024, 0.0956], ["In", 0.2471, 0.7581, 0.0938], ["Ga", 0.5054, 0.9957, 0.0946], ["In", 0.7516, 0.2491, 0.0929], ["Ga", 0.4998, 0.5012, 0.0958], ["In", 0.7494, 0.7502, 0.0911], ["Sb", 0.1223, 0.3914, 0.0491], ["Sb", 0.3872, 0.1355, 0.0543], ["Sb", 0.1298, 0.8923, 0.0433], ["Sb", 0.3875, 0.6314, 0.0503], ["Sb", 0.6214, 0.386, 0.0478], ["Sb", 0.882, 0.1235, 0.042], ["Sb", 0.6062, 0.8686, 0.0448], ["Sb", 0.8842, 0.6183, 0.0468], ["Ga", 0.0362, 0.2388, 0.0068], ["In", 0.2604, 0.0451, 0.9969], ["Ga", 0.0251, 0.7344, 0.0086], ["In", 0.251, 0.5266, 0.9991], ["Ga", 0.4593, 0.2982, 0.0123], ["In", 0.7173, 0.0099, 0.9979], ["Ga", 0.5312, 0.6979, 0.9975], ["In", 0.7311, 0.5186, 0.9934], ["O", 0.5713, 0.2867, 0.5659], ["O", 0.6414, 0.6093, 0.4792], ["O", 0.0036, 0.5174, 0.9268], ["Ta", 0.4594, 0.7512, 0.8652], ["Ta", 0.2601, 0.5255, 0.711], ["Al", 0.7008, 0.0297, 0.6886], ["Al", 0.1039, 0.6003, 0.9348], ["O", 0.667, 0.9422, 0.6491], ["O", 0.7444, 0.6894, 0.8181], ["Al", 0.0214, 0.9898, 0.5499], ["O", 0.5041, 0.2332, 0.8855], ["O", 0.3762, 0.2355, 0.5228], ["O", 0.237, 0.556, 0.6573], ["O", 0.6621, 0.991, 0.5493], ["Ta", 0.9034, 0.1252, 0.6988], ["O", 0.7037, 0.3252, 0.8823], ["O", 0.6956, 0.2276, 0.8189], ["O", 0.2731, 0.8742, 0.7652], ["O", 0.1229, 0.6516, 0.9833], ["O", 0.4812, 0.2338, 0.8028], ["Ta", 0.6326, 0.5708, 0.8303], ["O", 0.5418, 0.7017, 0.8129], ["Al", 0.6402, 0.1471, 0.5489], ["Ta", 0.1063, 0.7135, 0.5544], ["Al", 0.5216, 0.9587, 0.5611], ["O", 0.9838, 0.9379, 0.8934], ["O", 0.924, 0.1321, 0.7583], ["O", 0.8172, 0.4294, 0.9483], ["Al", 0.7238, 0.4426, 0.9095], ["O", 0.6512, 0.5397, 0.6783], ["O", 0.4275, 0.5504, 0.6947], ["O", 0.2899, 0.1197, 0.5798], ["O", 0.3053, 0.3836, 0.7004], ["O", 0.0056, 0.4282, 0.6219], ["Al", 0.6361, 0.5884, 0.6253], ["Al", 0.3431, 0.9716, 0.9037], ["O", 0.7901, 0.8319, 0.5875], ["O", 0.9695, 0.7779, 0.8276], ["O", 0.7715, 0.7825, 0.687], ["Al", 0.0841, 0.4398, 0.5777], ["O", 0.5866, 0.7183, 0.6415], ["O", 0.0845, 0.0568, 0.5874], ["Al", 0.5717, 0.7657, 0.7676], ["Al", 0.6094, 0.9647, 0.7652], ["Ta", 0.8627, 0.3414, 0.5302], ["O", 0.1245, 0.6988, 0.8959], ["Al", 0.3661, 0.3489, 0.9408], ["Ta", 0.6459, 0.3109, 0.6166], ["O", 0.3602, 0.3943, 0.9913], ["O", 0.1129, 0.5621, 0.7203], ["O", 0.9141, 0.3237, 0.8888], ["O", 0.5372, 0.6863, 0.7274], ["Ta", 0.7065, 0.8022, 0.6397], ["O", 0.473, 0.0135, 0.8877], ["O", 0.3817, 0.9902, 0.696], ["O", 0.5755, 0.8331, 0.8827], ["O", 0.0989, 0.6442, 0.5019], ["Al", 0.2126, 0.7603, 0.7482], ["O", 0.1892, 0.8337, 0.8452], ["O", 0.9352, 0.5442, 0.7679], ["Ta", 0.9333, 0.0485, 0.8027], ["Ta", 0.087, 0.7825, 0.6549], ["O", 0.9591, 0.7954, 0.9636], ["O", 0.9727, 0.6781, 0.5726], ["O", 0.7324, 0.5286, 0.8675], ["O", 0.3575, 0.0382, 0.7855], ["O", 0.0306, 0.5641, 0.8387], ["O", 0.692, 0.8438, 0.7625], ["O", 0.4341, 0.939, 0.6056], ["O", 0.4644, 0.2548, 0.9575], ["Ta", 0.0767, 0.0361, 0.6425], ["O", 0.5205, 0.3848, 0.7231], ["Al", 0.947, 0.3979, 0.9319], ["O", 0.8247, 0.9782, 0.7107], ["Al", 0.3744, 0.1748, 0.7799], ["Ta", 0.5728, 0.2863, 0.84], ["O", 0.6228, 0.4541, 0.6092], ["O", 0.6483, 0.0907, 0.8993], ["O", 0.2531, 0.2935, 0.9233], ["O", 0.9341, 0.1124, 0.6385], ["O", 0.569, 0.4505, 0.5154], ["O", 0.0681, 0.0185, 0.822], ["O", 0.401, 0.8419, 0.8284], ["Ta", 0.8218, 0.8018, 0.8338], ["O", 0.0043, 0.8951, 0.6393], ["O", 0.307, 0.6708, 0.7296], ["O", 0.196, 0.915, 0.918], ["O", 0.5643, 0.4342, 0.8314], ["O", 0.4383, 0.6196, 0.5068], ["O", 0.749, 0.2376, 0.5245], ["Ta", 0.0867, 0.6979, 0.8361], ["Ta", 0.2195, 0.3871, 0.806], ["O", 0.7659, 0.1497, 0.6806], ["O", 0.3767, 0.7836, 0.6667], ["O", 0.5169, 0.1014, 0.5717], ["Al", 0.5147, 0.5534, 0.9243], ["O", 0.47, 0.6612, 0.9505], ["O", 0.7776, 0.6749, 0.5305], ["O", 0.6233, 0.4852, 0.9408], ["O", 0.7625, 0.647, 0.615], ["O", 0.4969, 0.8806, 0.7567], ["O", 0.3968, 0.1948, 0.7272], ["O", 0.0326, 0.0369, 0.5025], ["Ta", 0.822, 0.2778, 0.8495], ["O", 0.8428, 0.7532, 0.8883], ["O", 0.89, 0.3383, 0.4775], ["O", 0.0279, 0.2992, 0.9547], ["O", 0.5562, 0.2753, 0.6574], ["Ta", 0.456, 0.3633, 0.5379], ["O", 0.1464, 0.6937, 0.7859], ["O", 0.9247, 0.2531, 0.5697], ["Ta", 0.8864, 0.8595, 0.924], ["Al", 0.1419, 0.2273, 0.9359], ["O", 0.1706, 0.3321, 0.5832], ["Al", 0.2396, 0.7833, 0.8934], ["O", 0.7747, 0.4597, 0.5433], ["Ta", 0.4268, 0.7021, 0.551], ["Al", 0.8176, 0.847, 0.732], ["O", 0.2049, 0.9381, 0.6431], ["O", 0.2745, 0.7388, 0.5352], ["O", 0.8842, 0.0243, 0.5651], ["Al", 0.8379, 0.7011, 0.5766], ["O", 0.578, 0.6239, 0.5698], ["O", 0.3683, 0.8338, 0.9048], ["O", 0.6019, 0.0076, 0.8145], ["O", 0.3594, 0.2683, 0.6397], ["O", 0.4278, 0.0018, 0.5177], ["O", 0.1729, 0.7309, 0.6107], ["O", 0.7828, 0.9379, 0.9472], ["O", 0.5365, 0.6106, 0.8754], ["Ta", 0.5097, 0.1267, 0.929], ["O", 0.033, 0.0461, 0.6977], ["O", 0.8778, 0.134, 0.8419], ["O", 0.9163, 0.7467, 0.739], ["O", 0.0009, 0.4431, 0.5341], ["O", 0.7241, 0.1782, 0.5957], ["Al", 0.8638, 0.1446, 0.5931], ["O", 0.069, 0.854, 0.5483], ["O", 0.9457, 0.2755, 0.6927], ["Al", 0.3808, 0.9504, 0.746], ["O", 0.227, 0.5345, 0.9354], ["O", 0.363, 0.0589, 0.9445], ["O", 0.8395, 0.8927, 0.5016], ["O", 0.5862, 0.0859, 0.9729], ["O", 0.0762, 0.3802, 0.7996], ["O", 0.7878, 0.3513, 0.6363], ["O", 0.863, 0.3795, 0.814], ["Ta", 0.5685, 0.5262, 0.7216], ["Ta", 0.2415, 0.228, 0.6111], ["Ta", 0.4259, 0.2984, 0.6919], ["O", 0.4135, 0.4604, 0.9124], ["Ta", 0.3515, 0.9181, 0.6496], ["O", 0.3755, 0.6492, 0.5991], ["O", 0.669, 0.6672, 0.9972], ["O", 0.1434, 0.7962, 0.7052], ["Ta", 0.1208, 0.9978, 0.8783], ["Al", 0.3967, 0.1149, 0.5474], ["O", 0.7596, 0.9197, 0.8597], ["Ta", 0.9696, 0.6145, 0.722], ["O", 0.6124, 0.0463, 0.7261], ["Al", 0.4211, 0.6887, 0.6989], ["O", 0.2713, 0.4773, 0.7678], ["O", 0.3837, 0.4301, 0.5741], ["Ta", 0.9102, 0.3917, 0.6606], ["O", 0.5093, 0.8225, 0.5474], ["O", 0.2552, 0.4536, 0.8531], ["Ta", 0.6176, 0.975, 0.8677], ["O", 0.2684, 0.2524, 0.7961], ["O", 0.9946, 0.6775, 0.665], ["O", 0.3925, 0.41, 0.4854], ["O", 0.64, 0.5426, 0.7713], ["Ta", 0.6671, 0.562, 0.5311], ["O", 0.2701, 0.0129, 0.8586], ["O", 0.1448, 0.1561, 0.9823], ["O", 0.8649, 0.9201, 0.7912], ["O", 0.1598, 0.1655, 0.6503], ["Al", 0.3037, 0.5297, 0.8922], ["Al", 0.2919, 0.9239, 0.8166], ["O", 0.5976, 0.1373, 0.4941], ["Al", 0.7869, 0.9341, 0.5496], ["O", 0.8895, 0.5111, 0.6917], ["Al", 0.9703, 0.4661, 0.8081], ["Al", 0.2509, 0.6048, 0.6102], ["O", 0.1099, 0.1274, 0.9003], ["O", 0.1594, 0.5576, 0.5751], ["O", 0.3252, 0.6627, 0.8754]]}, "structure_after_r2scan": {"lattice_angstrom": [[12.697, 0.0, 0.0], [0.0, 12.697, 0.0], [0.0, 0.0, 33.511]], "sites_fractional": [["Ga", 0.9389, 0.9638, 0.4691], ["In", 0.2964, 0.2784, 0.4625], ["Ga", 0.0181, 0.5091, 0.4845], ["In", 0.2291, 0.7224, 0.4727], ["Ga", 0.5101, 0.0233, 0.4726], ["In", 0.7122, 0.2182, 0.4633], ["Ga", 0.4883, 0.5097, 0.4701], ["In", 0.7565, 0.7431, 0.4734], ["Sb", 0.111, 0.3707, 0.4332], ["Sb", 0.3863, 0.1183, 0.4187], ["Sb", 0.0988, 0.8639, 0.4292], ["Sb", 0.3734, 0.6259, 0.4207], ["Sb", 0.6049, 0.3748, 0.4239], ["Sb", 0.8666, 0.1131, 0.4219], ["Sb", 0.6084, 0.8663, 0.4316], ["Sb", 0.8914, 0.6143, 0.4296], ["Ga", 0.9947, 0.2456, 0.3806], ["In", 0.2367, 0.9881, 0.38], ["Ga", 0.9978, 0.7417, 0.3787], ["In", 0.2386, 0.49, 0.379], ["Ga", 0.5015, 0.2502, 0.3754], ["In", 0.7351, 0.985, 0.3776], ["Ga", 0.4977, 0.7516, 0.3783], ["In", 0.7496, 0.4956, 0.381], ["Sb", 0.1164, 0.125, 0.3315], ["Sb", 0.3836, 0.375, 0.3315], ["Sb", 0.1164, 0.625, 0.3315], ["Sb", 0.3836, 0.875, 0.3315], ["Sb", 0.6164, 0.125, 0.3315], ["Sb", 0.8836, 0.375, 0.3315], ["Sb", 0.6164, 0.625, 0.3315], ["Sb", 0.8836, 0.875, 0.3315], ["Ga", 0.0, 0.0, 0.2842], ["In", 0.25, 0.25, 0.2842], ["Ga", 0.0, 0.5, 0.2842], ["In", 0.25, 0.75, 0.2842], ["Ga", 0.5, 0.0, 0.2842], ["In", 0.75, 0.25, 0.2842], ["Ga", 0.5, 0.5, 0.2842], ["In", 0.75, 0.75, 0.2842], ["Sb", 0.1164, 0.375, 0.2368], ["Sb", 0.3836, 0.125, 0.2368], ["Sb", 0.1164, 0.875, 0.2368], ["Sb", 0.3836, 0.625, 0.2368], ["Sb", 0.6164, 0.375, 0.2368], ["Sb", 0.8836, 0.125, 0.2368], ["Sb", 0.6164, 0.875, 0.2368], ["Sb", 0.8836, 0.625, 0.2368], ["Ga", 0.0, 0.25, 0.1895], ["In", 0.25, 0.0, 0.1895], ["Ga", 0.0, 0.75, 0.1895], ["In", 0.25, 0.5, 0.1895], ["Ga", 0.5, 0.25, 0.1895], ["In", 0.75, 0.0, 0.1895], ["Ga", 0.5, 0.75, 0.1895], ["In", 0.75, 0.5, 0.1895], ["Sb", 0.1164, 0.125, 0.1421], ["Sb", 0.3836, 0.375, 0.1421], ["Sb", 0.1164, 0.625, 0.1421], ["Sb", 0.3836, 0.875, 0.1421], ["Sb", 0.6164, 0.125, 0.1421], ["Sb", 0.8836, 0.375, 0.1421], ["Sb", 0.6164, 0.625, 0.1421], ["Sb", 0.8836, 0.875, 0.1421], ["Ga", 0.0002, 0.0005, 0.0934], ["In", 0.2451, 0.2549, 0.0965], ["Ga", 0.9947, 0.5034, 0.0963], ["In", 0.2496, 0.7566, 0.0939], ["Ga", 0.504, 0.9963, 0.0955], ["In", 0.7522, 0.2493, 0.0933], ["Ga", 0.4998, 0.5019, 0.0957], ["In", 0.7476, 0.751, 0.0917], ["Sb", 0.1192, 0.3883, 0.0505], ["Sb", 0.3873, 0.1317, 0.0532], ["Sb", 0.1297, 0.8909, 0.0442], ["Sb", 0.39, 0.6318, 0.0489], ["Sb", 0.6216, 0.3854, 0.0479], ["Sb", 0.8828, 0.1234, 0.0429], ["Sb", 0.6031, 0.8696, 0.0446], ["Sb", 0.8811, 0.618, 0.0472], ["Ga", 0.0366, 0.2355, 0.008], ["In", 0.2587, 0.0393, 0.9966], ["Ga", 0.0244, 0.734, 0.0109], ["In", 0.2478, 0.5205, 0.0024], ["Ga", 0.4599, 0.2955, 0.0135], ["In", 0.7193, 0.0133, 0.0009], ["Ga", 0.5328, 0.7022, 0.9958], ["In", 0.7323, 0.5154, 0.9942], ["O", 0.5718, 0.2724, 0.566], ["O", 0.6339, 0.592, 0.4792], ["O", 0.0067, 0.5149, 0.9285], ["Ta", 0.4616, 0.7492, 0.8685], ["Ta", 0.2599, 0.5224, 0.7126], ["Al", 0.7031, 0.0205, 0.688], ["Al", 0.1047, 0.5996, 0.9375], ["O", 0.6649, 0.9318, 0.6493], ["O", 0.7438, 0.6941, 0.8201], ["Al", 0.0174, 0.9803, 0.5487], ["O", 0.5086, 0.237, 0.887], ["O", 0.3966, 0.2106, 0.5137], ["O", 0.2302, 0.5491, 0.6588], ["O", 0.6615, 0.9775, 0.5504], ["Ta", 0.9065, 0.1186, 0.6987], ["O", 0.7088, 0.3257, 0.8825], ["O", 0.7024, 0.2254, 0.8196], ["O", 0.2752, 0.8711, 0.7674], ["O", 0.1207, 0.6489, 0.9862], ["O", 0.4883, 0.2256, 0.8052], ["Ta", 0.6335, 0.5711, 0.8299], ["O", 0.5422, 0.6999, 0.8137], ["Al", 0.6404, 0.135, 0.5494], ["Ta", 0.098, 0.7043, 0.5547], ["Al", 0.5219, 0.9455, 0.5621], ["O", 0.9879, 0.9353, 0.897], ["O", 0.9234, 0.1227, 0.758], ["O", 0.8191, 0.4283, 0.9483], ["Al", 0.7275, 0.4441, 0.9091], ["O", 0.6489, 0.5349, 0.6785], ["O", 0.4248, 0.5466, 0.6946], ["O", 0.2932, 0.1281, 0.5758], ["O", 0.3044, 0.3799, 0.7052], ["O", 0.9941, 0.4262, 0.6222], ["Al", 0.6286, 0.5778, 0.6247], ["Al", 0.348, 0.972, 0.9045], ["O", 0.7879, 0.821, 0.5872], ["O", 0.973, 0.7723, 0.8286], ["O", 0.7697, 0.767, 0.6841], ["Al", 0.0717, 0.4364, 0.5781], ["O", 0.5797, 0.7085, 0.6422], ["O", 0.0862, 0.0453, 0.585], ["Al", 0.5702, 0.7621, 0.7677], ["Al", 0.6144, 0.9598, 0.7647], ["Ta", 0.8595, 0.333, 0.5298], ["O", 0.1267, 0.6975, 0.8985], ["Al", 0.3671, 0.3479, 0.9426], ["Ta", 0.6416, 0.2976, 0.6182], ["O", 0.3596, 0.3911, 0.9932], ["O", 0.1126, 0.559, 0.7228], ["O", 0.9192, 0.3218, 0.8897], ["O", 0.531, 0.6847, 0.7275], ["Ta", 0.7002, 0.7915, 0.638], ["O", 0.4784, 0.0127, 0.8885], ["O", 0.3819, 0.9831, 0.6978], ["O", 0.5779, 0.831, 0.8846], ["O", 0.0954, 0.6357, 0.5023], ["Al", 0.2128, 0.7589, 0.7493], ["O", 0.1907, 0.8316, 0.8478], ["O", 0.9367, 0.5461, 0.7699], ["Ta", 0.9369, 0.0454, 0.8043], ["Ta", 0.0885, 0.7831, 0.6561], ["O", 0.9573, 0.7953, 0.9664], ["O", 0.9655, 0.6667, 0.5725], ["O", 0.7345, 0.5296, 0.867], ["O", 0.3578, 0.0364, 0.788], ["O", 0.0334, 0.5611, 0.8409], ["O", 0.6911, 0.8368, 0.7586], ["O", 0.4322, 0.9349, 0.6066], ["O", 0.466, 0.2548, 0.9585], ["Ta", 0.0817, 0.0385, 0.64], ["O", 0.52, 0.3841, 0.7252], ["Al", 0.9491, 0.396, 0.933], ["O", 0.8259, 0.9667, 0.7097], ["Al", 0.3768, 0.1727, 0.7833], ["Ta", 0.5796, 0.2848, 0.8411], ["O", 0.6134, 0.44, 0.6119], ["O", 0.6513, 0.0929, 0.8984], ["O", 0.2534, 0.294, 0.9248], ["O", 0.9367, 0.1077, 0.6374], ["O", 0.5596, 0.4368, 0.5194], ["O", 0.0717, 0.0139, 0.8239], ["O", 0.4018, 0.8379, 0.8313], ["Ta", 0.8271, 0.7988, 0.8386], ["O", 0.0072, 0.8943, 0.6395], ["O", 0.3053, 0.67, 0.7288], ["O", 0.1992, 0.9157, 0.9207], ["O", 0.568, 0.432, 0.831], ["O", 0.4374, 0.6055, 0.5104], ["O", 0.7491, 0.2254, 0.5246], ["Ta", 0.0911, 0.6943, 0.8385], ["Ta", 0.2257, 0.3911, 0.8078], ["O", 0.7685, 0.14, 0.6801], ["O", 0.3702, 0.7769, 0.6643], ["O", 0.517, 0.0885, 0.5715], ["Al", 0.5173, 0.5524, 0.9242], ["O", 0.4772, 0.6677, 0.9471], ["O", 0.7681, 0.6644, 0.5305], ["O", 0.6263, 0.4855, 0.9403], ["O", 0.7554, 0.6359, 0.6145], ["O", 0.4979, 0.8801, 0.7594], ["O", 0.397, 0.1896, 0.731], ["O", 0.0279, 0.0294, 0.5018], ["Ta", 0.828, 0.2764, 0.85], ["O", 0.8491, 0.7464, 0.8917], ["O", 0.8876, 0.331, 0.4773], ["O", 0.0283, 0.2968, 0.9562], ["O", 0.5563, 0.2624, 0.6601], ["Ta", 0.4514, 0.3375, 0.5372], ["O", 0.1495, 0.6931, 0.788], ["O", 0.9225, 0.2457, 0.5694], ["Ta", 0.8854, 0.8597, 0.9268], ["Al", 0.143, 0.2267, 0.9374], ["O", 0.1556, 0.3297, 0.5842], ["Al", 0.2414, 0.7834, 0.8961], ["O", 0.7678, 0.4487, 0.5433], ["Ta", 0.4176, 0.6917, 0.5525], ["Al", 0.8118, 0.8342, 0.7277], ["O", 0.2046, 0.9341, 0.6441], ["O", 0.2711, 0.7313, 0.536], ["O", 0.8824, 0.0152, 0.5653], ["Al", 0.8308, 0.689, 0.576], ["O", 0.5739, 0.6092, 0.5722], ["O", 0.3704, 0.834, 0.9072], ["O", 0.6175, 0.9967, 0.8149], ["O", 0.3581, 0.2625, 0.6458], ["O", 0.4305, 0.9829, 0.5179], ["O", 0.1684, 0.7255, 0.611], ["O", 0.7854, 0.9393, 0.9514], ["O", 0.5366, 0.6064, 0.875], ["Ta", 0.5126, 0.1277, 0.9295], ["O", 0.0378, 0.0452, 0.6962], ["O", 0.8848, 0.1328, 0.8434], ["O", 0.9137, 0.7435, 0.739], ["O", 0.992, 0.4399, 0.5342], ["O", 0.7232, 0.1663, 0.5966], ["Al", 0.8629, 0.1365, 0.5925], ["O", 0.0624, 0.8444, 0.5479], ["O", 0.9455, 0.2691, 0.6928], ["Al", 0.3819, 0.9493, 0.7483], ["O", 0.2281, 0.5344, 0.9385], ["O", 0.3666, 0.06, 0.945], ["O", 0.8378, 0.8822, 0.5017], ["O", 0.5913, 0.0885, 0.9728], ["O", 0.0832, 0.3827, 0.7995], ["O", 0.7805, 0.3426, 0.6391], ["O", 0.8704, 0.3766, 0.8144], ["Ta", 0.5667, 0.5255, 0.7218], ["Ta", 0.2541, 0.2406, 0.6071], ["Ta", 0.4258, 0.293, 0.6956], ["O", 0.4139, 0.4607, 0.9148], ["Ta", 0.3508, 0.915, 0.6507], ["O", 0.3691, 0.6232, 0.5984], ["O", 0.6679, 0.6632, 0.9979], ["O", 0.141, 0.7974, 0.7074], ["Ta", 0.1226, 0.9962, 0.8804], ["Al", 0.3998, 0.0994, 0.545], ["O", 0.7669, 0.9151, 0.8685], ["Ta", 0.9688, 0.6111, 0.7226], ["O", 0.6153, 0.041, 0.7255], ["Al", 0.4184, 0.6851, 0.6971], ["O", 0.2787, 0.4838, 0.7705], ["O", 0.3608, 0.3638, 0.5774], ["Ta", 0.9045, 0.3857, 0.6619], ["O", 0.5078, 0.8076, 0.5522], ["O", 0.2549, 0.4567, 0.8555], ["Ta", 0.624, 0.9726, 0.869], ["O", 0.2764, 0.256, 0.8002], ["O", 0.9967, 0.6766, 0.6663], ["O", 0.3853, 0.4012, 0.488], ["O", 0.6408, 0.5457, 0.7709], ["Ta", 0.6589, 0.5496, 0.5316], ["O", 0.2729, 0.0099, 0.8603], ["O", 0.1463, 0.1548, 0.9837], ["O", 0.8606, 0.9212, 0.7993], ["O", 0.1691, 0.1644, 0.6435], ["Al", 0.3034, 0.53, 0.8953], ["Al", 0.2933, 0.9194, 0.8188], ["O", 0.6008, 0.1213, 0.4947], ["Al", 0.7868, 0.9232, 0.5494], ["O", 0.8892, 0.5043, 0.694], ["Al", 0.9758, 0.4655, 0.8088], ["Al", 0.2404, 0.5983, 0.6118], ["O", 0.113, 0.1267, 0.9018], ["O", 0.1506, 0.5516, 0.5763], ["O", 0.3257, 0.6624, 0.8785]]}, "definitions": "The barrier for holes is the channel's valence edge less the insulator's, and that for electrons is the insulator's conduction edge less the channel's. By our own rule, the glass's valence edge passes over one filled level for every 20 anions, which in oxides usually puts it 0.2 to 0.7 eV under the highest, and with nitrogen can put it further. Its conduction edge passes over up to as many empty levels that are spread over fewer than ten atoms.", "notes_on_the_results": {"caveats": ["The channel has next to no gap in this calculation, and any that the real one has would lower the barrier for electrons."]}, "run_times": ["r²SCAN and HSE06 on the channel's crystal in our DFT code (8 atoms): 296 s on 16 vCPUs (Intel Xeon).", "melt, quench and vibrations of the glass with PET-MAD, 6 runs (108 atoms): 1,697 to 1,790 s each on 4 vCPUs (AMD EPYC).", "r²SCAN relaxation of the glass in our DFT code, 6 runs (108 atoms): 125 to 575 s each on 16 vCPUs (AMD EPYC).", "levels of the glass in our DFT code, once with HSE06 and twice with dielectric-dependent PBE0, 6 runs (108 atoms): 189 to 618 s each on 16 vCPUs (AMD EPYC, Intel Xeon).", "melt and quench of the insulator on the channel with PET-MAD, 10 runs (274 atoms): 667 to 1,857 s each on 16 vCPUs (AMD EPYC, Intel Xeon).", "r²SCAN relaxation of the stack in our DFT code, 10 runs (274 atoms): 377 to 624 s each on 16 vCPUs (AMD EPYC, Intel Xeon)."]}